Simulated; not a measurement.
{"formula": "CsNpTiS4", "space_group": "P-1", "property": "band gap", "method": {"name": "HSE06, without phonons or spin–orbit coupling", "program": "dft", "known_error": "We have no test on such magnets, and in our tests on four magnetic dioxides of actinides HSE06 missed the measured gap by 0.3 eV on average."}, "notes": ["Spin–orbit coupling, which is left out, splits a partly filled f shell, and may change this gap markedly.", "Coordinates of k are in the reciprocal axes of the conventional cell.", "The remaining notes are on the crystal's structure and ground state.", "A partly filled 5f shell has several states in r²SCAN, and a calculation can end in one that is up to 0.1 eV per atom above the lowest, with another gap and another ranking of the magnetic orders. An order of the 5f electrons can distort a crystal far more here than it really does: in our tests it strained a cubic one by 3.5%.", "The ground state's moments on neptunium are the spins alone, without the orbital moments that spin–orbit coupling brings. The real moments on neptunium, and their order, may be quite different, or they may vanish.", "r²SCAN puts the filled 5f levels of neptunium too high and the empty ones too low, so the real gap may be much wider than r²SCAN's.", "r²SCAN+rVV10 can choose the wrong magnetic order, or give one to a crystal that really has none."], "values": {"band_gap_eV": 2.45, "gap_type": "indirect, but nearly direct", "valence_top_at": "zone-boundary point k = (0.5, 0, 0)", "conduction_bottom_at": "zone-boundary point k = (0.5, 0.5, 0)", "least_direct_gap_eV": 2.47, "least_direct_gap_at": "zone-boundary point k = (0.5, 0, 0)", "band_gap_with_spin_orbit_eV": null}, "structure": {"cell": {"a": 6.703, "b": 6.823, "c": 9.421, "alpha": 89.36, "beta": 70.58, "gamma": 81.82}, "sites": [["Cs", "2i", 0.2313, 0.2492, 0.0585], ["Np", "2i", 0.2756, 0.2965, 0.5479], ["Ti", "2i", 0.2754, 0.7555, 0.3342], ["S", "2i", 0.0644, 0.7169, 0.5697], ["S", "2i", 0.0694, 0.7601, 0.1885], ["S", "2i", 0.4736, 0.5159, 0.7127], ["S", "2i", 0.4849, 0.9949, 0.3166]], "relaxed_in": "r²SCAN+rVV10", "starting_structure": "a calculated one from the Alexandria database"}, "ground_state": {"method": "r²SCAN+rVV10", "program": "dft", "energy_above_hull_meV_per_atom": 30, "band_gap_eV": 1.38, "band_gap_with_spin_orbit_eV": 1.17, "magnetic_order": "antiferromagnetic"}, "notes_on_the_results": {"notes": ["HSE06 with spin–orbit coupling isn't set up here for magnets. The change that the coupling makes in r²SCAN+rVV10 would leave a gap of 2.23 eV, but what it does to this partly filled shell there needn't hold in HSE06.", "The remaining notes are on the crystal's structure and ground state.", "The crystal's relaxation began in space group P2_1/m with 14 atoms in the primitive cell, and didn't keep that symmetry."]}, "run_times": {"this_property": ["HSE06 single point with band energies, 2 runs (14 atoms, 18 k-points, bands at 10 k-points, spin-polarised): 21 to 25 min each on 16 vCPUs (Intel Xeon).", "PBEsol+U single point, 2 runs (14 atoms, 12 k-points, spin-polarised): 42 s to 1.9 min each on 4 vCPUs (Intel Xeon).", "PBEsol+U search for the lowest filling of the orbitals (14 atoms, 12 k-points, spin-polarised, light settings): 4.1 min on 4 vCPUs (Intel Xeon).", "Together these used 13 vCPU-hours."]}}